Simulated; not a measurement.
{"formula": "SrCaAuAl", "space_group": "Amm2", "property": "Bader charges", "method": {"name": "r²SCAN, with Bader's analysis of the density", "program": "our DFT code", "known_error": "In our tests on over 100 crystals, our DFT code's and VASP's mean charges of an element differed by 0.01 e in the median, and by about 0.3 e at most, in perchlorates, where our DFT code's match a calculation with all the electrons."}, "notes": ["A Bader charge is not an oxidation state: in a salt it's usually smaller, and in an alloy it also counts how the atoms share the space.", "Our own script averages the atoms' charges, and gives any maximum of the density on a bond between two like atoms of a non-metal or metalloid to those atoms.", "Electrons between the atoms, as in an electride, count as an atom's unless the density has a maximum there.", "The values leave out spin–orbit coupling."], "structure": {"cell": {"a": 4.471, "b": 4.537, "c": 11.553}, "sites": [["Sr", "2a", 0, 0, 0], ["Ca", "2b", 0.5, 0, 0.2888], ["Au", "2b", 0.5, 0, 0.596], ["Al", "2a", 0, 0, 0.7079]], "relaxed_in": "r²SCAN", "starting_structure": "a calculated one from the Alexandria database"}, "values": {"mean_charges_e": {"Sr": 1.31, "Ca": 1.33, "Au": -2.36, "Al": -0.28}, "mean_basin_volumes_Å3": {"Sr": 22.3, "Ca": 17.4, "Au": 45.2, "Al": 32.3}}, "ground_state": {"method": "r²SCAN", "program": "our DFT code", "energy_above_hull_meV_per_atom": 77, "magnetic_order": "none"}, "run_times": {"this_property": ["Our DFT code, r²SCAN single point with Bader charges (4 atoms, 1,944 k-points): 44 s on 4 vCPUs (AMD EPYC)."]}}